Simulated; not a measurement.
{"guest": "Nb", "face": "θ-CuAl₂(001)", "about": "Nb in place of Cu, from the face inwards. That bears on whether it gathers at the face of a growing film of CuAl2, or is buried in it. The face was cut from the crystal with a = 6.04, c = 4.87 Å, with Al outermost.", "method": "Plane-wave PAW DFT in VASP 6.6.1, with its usual datasets at 450 eV. rev-vdW-DF2 made the structures, from the proposals of the learned potential PET-MAD. RPBE, BEEF-vdW and r²SCAN+rVV10 are single points on those, with all lengths scaled to each one's own lattice. The face is an ideal one, in a small cell with no other defect, and energies are electronic unless they say otherwise. The slab is Al48Cu20, 11.9 Å thick with its lowest 24 atoms held, in a cell of 0.73 nm² by 25.7 Å. Its k-mesh is 3×3 for structures and 4×4 shifted for energies, which are extrapolated from a Gaussian smearing of 0.2 eV, and have a dipole correction. The slab's runs have no spin, and each state was tested for a magnet from one start in rev-vdW-DF2. Against rev-vdW-DF2's, lengths are +1.1% in RPBE, +0.4% in BEEF-vdW, -1.1% in r²SCAN+rVV10. The guest is counted from solid Nb, and the atom that it replaces from solid Cu, which needn't be in equilibrium with this compound.", "search": "One Cu atom was replaced in each of 2 of its planes. At each site, PET-MAD relaxed 32 starts up to 1.5 Å off the site, and DFT the lowest one or two that stayed within 2.4 Å of it and left the other atoms on theirs. Any structure in which whole planes of the film had slid was set aside, even if lower, since these values are for the unfaulted film. The guest may be lower between the atoms, on top of the face, or where a neighbour has filled the site, none of which is sought here, and nor is any barrier.", "known_errors": ["Our check against measurements, mostly quoted ones, had only lone atoms in pure metals, with no halogen and only two on a lattice site. It added the interstitials' zero-point energies. For the deepest H's energy against the enthalpy of solution in the bulk, in 14 cases (H), rev-vdW-DF2 was off by a mean 0.11 eV (24% of their mean size), and by 21% in the changes between them, which met our mark. The first figure is 42% in RPBE, 52% in BEEF-vdW and 23% in r²SCAN+rVV10. For the face's state against the deepest, beside the enthalpy of segregation, in 15 cases (C, S, Si and H), rev-vdW-DF2 was off by a mean 0.29 eV (23% of their mean size), and by 56% in the changes between them, which missed our mark. The first figure is 25% in RPBE, 25% in BEEF-vdW and 30% in r²SCAN+rVV10. Those on a lattice site were off by 0.70 eV (50%) and 0.75 eV (79%), against measurements that we had marked beforehand as weak.", "In random samples, the differences between a case's states and tops moved by a mean 0.01 eV (1% of their mean size) and at most 0.10 eV, in 174 cases, with two more k-points each way in rev-vdW-DF2. Lone atoms' formation energies then moved by a mean 0.01 eV (1% of their mean size) and at most 0.14 eV, in 171 cases. The Bader charges' grid wasn't tested.", "Our DFT code, a second code with its own datasets, differed on the energies between states and tops by a mean 0.02 eV (1% of their mean size) and at most 0.14 eV, in 122 cases, and in r²SCAN+rVV10 by a mean 0.02 eV (1% of their mean size) and at most 0.15 eV, in 122 cases. It didn't repeat the formation energies.", "On lattice sites, a larger slab moved those differences in rev-vdW-DF2 by a mean 0.11 eV (13% of their mean size) and at most 0.53 eV, in 18 cases, and the formation energies by a mean 0.09 eV (5% of their mean size) and at most 0.59 eV, in 20 cases.", "Between the atoms, a larger slab moved those differences in rev-vdW-DF2 by a mean 0.08 eV (4% of their mean size) and at most 0.37 eV, in 9 cases, and the formation energies by a mean 0.05 eV (4% of their mean size) and at most 0.20 eV, in 9 cases.", "With three times the starts, on the same potential, 1 of 119 states and 1 of 15 tops were new or over 0.05 eV lower."], "sites": [{"site_under_the_outermost_atoms_Å": 1.0, "the_guest_lies": "in the site", "formation_energy_eV": {"rev-vdW-DF2": 0.91, "RPBE": 0.8, "BEEF-vdW": 0.76, "r²SCAN+rVV10": 0.92, "range": "0.16 eV, 19% of their mean size", "signs": "agree"}, "energy_over_that_at_3.5_Å_eV": {"rev-vdW-DF2": -0.72, "RPBE": -0.63, "BEEF-vdW": -0.6, "r²SCAN+rVV10": -0.84, "range": "0.24 eV, 34% of their mean size", "signs": "agree"}, "in_rev-vdW-DF2": {"move_off_the_site_Å": 0.44, "height_over_the_clean_face's_outermost_atoms_Å": -0.74, "nearest_neighbours_Å": {"Al": [2.67, 2.68, 2.68, 2.71, 2.76, 2.76, 2.77, 2.93, 2.94], "Cu": [2.74]}, "bader_charge_e": -0.56, "largest_move_of_a_film_atom_Å": 1.03, "it_and_its_neighbours_Å": "Nb 0.00 0.00 -0.74; Al 2.31 -0.29 0.57; Al -1.66 1.85 0.26; Al -2.18 -1.32 0.09; Al 0.67 1.89 -2.57; Cu -0.15 -0.30 -3.47; Al 0.76 -2.53 0.04; Al 2.00 -1.16 -2.26; Al -2.29 0.40 -2.26; Al -0.90 -2.38 -2.20; Al 1.66 2.32 -0.06"}}, {"site_under_the_outermost_atoms_Å": 3.5, "the_guest_lies": "in the site", "formation_energy_eV": {"rev-vdW-DF2": 1.64, "RPBE": 1.44, "BEEF-vdW": 1.36, "r²SCAN+rVV10": 1.76, "range": "0.40 eV, 26% of their mean size", "signs": "agree"}, "in_rev-vdW-DF2": {"move_off_the_site_Å": 0.49, "height_over_the_clean_face's_outermost_atoms_Å": -3.07, "nearest_neighbours_Å": {"Al": [2.59, 2.63, 2.69, 2.69, 2.73, 2.76, 2.8, 2.91], "Cu": [2.8, 3.02]}, "bader_charge_e": -0.71, "largest_move_of_a_film_atom_Å": 1.2, "it_and_its_neighbours_Å": "Nb 0.00 0.00 -3.07; Al -2.15 -1.25 -2.34; Al 0.07 2.33 -1.84; Al 2.49 0.72 -2.34; Al 1.40 -2.23 -2.50; Al -1.95 0.64 -4.87; Al 1.07 1.99 -4.65; Al -0.52 -2.24 -4.66; Cu 0.23 -0.12 -5.86; Al 2.29 -0.84 -4.65; Cu 0.97 0.50 -0.25"}}], "doubts": ["Some of these results are doubtful; see the notes after them."], "notes_on_the_results": {"doubts": ["The state at 3.5 Å has a whole plane of the film shifted sideways by 0.3 Å, so its energy may depend on the slab's size."]}, "run_times": ["rev-vdW-DF2 single points on a crystal at several volumes in VASP, 3 runs (1 to 6 atoms): 382 to 532 s each on 16 vCPUs (AMD EPYC).", "RPBE single points on a crystal at several volumes in VASP, 3 runs (1 to 6 atoms): 24 to 125 s each on 16 vCPUs (AMD EPYC, Intel Xeon).", "BEEF-vdW single points on a crystal at several volumes in VASP, 3 runs (1 to 6 atoms): 333 to 625 s each on 16 vCPUs (AMD EPYC).", "r²SCAN+rVV10 single points on a crystal at several volumes in VASP, 3 runs (1 to 6 atoms): 81 to 693 s each on 16 vCPUs (AMD EPYC).", "a search with the learned potential PET-MAD, 3 runs (68 atoms): 62 to 120 s each on 16 vCPUs (AMD EPYC).", "rev-vdW-DF2 relaxation of a slab in VASP, with the learned potential PET-MAD choosing the steps, 5 runs (68 atoms): 748 to 1,373 s each on 16 vCPUs (AMD EPYC, Intel Xeon).", "rev-vdW-DF2 single point on a slab in VASP, with Bader's charges by critic2, 4 runs (68 atoms): 421 to 561 s each on 16 vCPUs (AMD EPYC, Intel Xeon).", "RPBE, BEEF-vdW and r²SCAN+rVV10 single points on a slab in VASP, 3 runs (68 atoms): 1,706 to 2,288 s each on 16 vCPUs (AMD EPYC).", "rev-vdW-DF2 test for spin in VASP, 3 runs (68 atoms): 1,218 to 4,730 s each on 16 vCPUs (AMD EPYC, Intel Xeon)."]}